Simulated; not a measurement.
{"formula": "Ca2Ni3Ga9", "space_group": "C2/c", "property": "relaxed structure and formation energy", "method": {"name": "r²SCAN", "program": "dft", "known_error": "On alloys and other crystals with few anions or none in our tests, it missed measured formation enthalpies by 0.05 eV per atom and volumes by 1.5% on average. Its competing phases and elements may have used any of our builds. Put on one zero, their energies agreed within 0.13 meV per atom in nine of ten, but about one magnetic run in fifty ended in another state."}, "notes": ["A learned potential took the relaxation's first steps, and DFT finished it. No distortion of lower symmetry was looked for, except any that an order of spins or orbitals brings, so the crystal may be unstable against one.", "The hull is built from a list of measured and predicted phases of these elements, in the same method. Most of those were relaxed by a learned potential and then loosely by DFT, which in a few left the potential's cell as it was.", "In our tests the cohesive energies of 22 transition metals missed by 0.4 eV per atom on average, and a compound carries its elements' errors in proportion.", "The states at the Fermi level are averaged over about 0.1 eV.", "A label such as Ni1 counts that element's sites, in the structure's order.", "The formation energy is relative to fcc Ca, ferromagnetic fcc Ni and α-Ga.", "Our list of phases has no other structure of this formula, so none was compared."], "values": {"formation_energy_eV_per_atom": -0.446, "energy_above_hull_meV_per_atom": 46, "cohesive_energy_eV_per_atom": 3.57, "band_gap_eV": 0.0, "states_at_fermi_level_per_eV_per_atom": 0.17, "unenhanced_sommerfeld_coefficient_mJ_per_K2_per_mol_of_atoms": 0.41, "density_g_per_cm3": 6.65, "volume_Å3_per_atom": 15.76, "magnetic_order": "none", "dimensions_of_bonding": 3, "is_polar": false, "nearest_neighbours_Å": {"Ni–Ga": 2.52, "Ca–Ga": 2.97}, "neighbours": {"Ca": "11 Ga at 2.97 to 3.03 Å", "Ni1 and Ni2": "8 Ga at 2.52 to 2.55 Å", "Ga1 and Ga4": "2 Ni at 2.52 to 2.53 Å, 6 Ga at 2.67 to 2.81 Å and 2 Ca at 3.00 to 3.02 Å", "Ga2 and Ga5": "3 Ni at 2.52 to 2.55 Å, 5 Ga at 2.72 to 2.80 Å and 3 Ca at 2.97 to 3.01 Å", "Ga3": "3 Ni (1 at 2.52 and 2 at 2.53 Å), 5 Ga at 2.70 to 2.81 Å and 2 Ca at 3.03 Å"}, "shortest_distances_of_other_pairs_Å": {"Ca–Ni": 3.38}, "lowest_mixture_of_other_formulas": [{"formula": "Ni2Ga3", "space_group": "P-3m1", "share_of_atoms": 0.536, "formation_energy_eV_per_atom": -0.426, "structure_is_from": "the Materials Project"}, {"formula": "CaGa2", "space_group": "P6_3/mmc", "share_of_atoms": 0.375, "formation_energy_eV_per_atom": -0.601, "structure_is_from": "the Materials Project"}, {"formula": "CaGa4", "space_group": "I4/mmm", "share_of_atoms": 0.089, "formation_energy_eV_per_atom": -0.422, "structure_is_from": "the Materials Project"}], "energy_above_that_mixture_meV_per_atom": 46}, "structure": {"cell": {"a": 12.763, "b": 7.352, "c": 10.339, "beta": 114.54}, "sites": [["Ca", "8f", 0.1674, 0.0836, 0.2506], ["Ni", "4c", 0.25, 0.25, 0], ["Ni", "8f", 0.0839, 0.2475, 0.5004], ["Ga", "4e", 0, 0.3732, 0.25], ["Ga", "8f", 0.0604, 0.0837, 0.9303], ["Ga", "8f", 0.1034, 0.4161, 0.0596], ["Ga", "8f", 0.1048, 0.3126, 0.7489], ["Ga", "8f", 0.2259, 0.4172, 0.4293]], "relaxed_in": "r²SCAN", "before_relaxation": {"source": "a calculated one from the Alexandria database", "space_group": "C2/c", "cell": {"a": 12.948, "b": 7.447, "c": 10.446, "beta": 114.63}, "sites": [["Ca", "8f", 0.1677, 0.0835, 0.2503], ["Ni", "4c", 0.25, 0.25, 0], ["Ni", "8f", 0.0838, 0.248, 0.5005], ["Ga", "4e", 0, 0.3715, 0.25], ["Ga", "8f", 0.06, 0.0818, 0.9288], ["Ga", "8f", 0.1038, 0.415, 0.0585], ["Ga", "8f", 0.1055, 0.3125, 0.7489], ["Ga", "8f", 0.2264, 0.4159, 0.4279]]}}, "notes_on_the_results": {"notes": ["No lower state came from starting with parallel spins."]}, "run_times": {"relaxation_and_ground_state": ["The learned potential PET-OMat, first guess at the structure, which DFT may not use (28 atoms): 10 s on 4 vCPUs (AMD EPYC).", "r²SCAN single point (28 atoms, 18 k-points, spin-polarised): 36 s on 4 vCPUs (Intel Xeon).", "r²SCAN single point, 4 runs (28 atoms): from 17 s (75 k-points, light settings) to 30 s (192 k-points) on 16 vCPUs (Intel Xeon), summing to 99 s.", "r²SCAN relaxation (28 atoms, 100 k-points, 6 steps): 24 s on 16 vCPUs (AMD EPYC).", "r²SCAN single point with band energies (28 atoms, 108 k-points, bands at 168 k-points): 93 s on 16 vCPUs (Intel Xeon).", "Together these used 61 vCPU-minutes."]}}